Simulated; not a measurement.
{"formula": "NaPuVBr6", "space_group": "P-31c", "property": "magnetic ground state among collinear orders", "method": {"name": "r²SCAN+U+rVV10 (U = 1 eV on V)", "program": "dft", "known_error": "On oxides and halides with a U in our tests, it told rightly whether a magnet has a net moment or is an antiferromagnet in 158 of 184, missed measured ordered moments by 0.3 μB on average, and gave an order to 10 of 11 that really have none."}, "notes": ["The moments are spins alone, and a site's is that within a sphere whose radius is about 0.4 of its atom's shortest bond.", "The values with spin–orbit coupling rest on a further run, with no atom moved and the spins started along c. All the others leave it out. A small change in an actinide's spin doesn't show that the coupling matters little.", "A partly filled 5f shell has several states in r²SCAN, and a calculation can end in one that is up to 0.1 eV per atom above the lowest, with another gap and another ranking of the magnetic orders.", "The moments on plutonium are the spins alone, without the orbital moment, which opposes the spin and is usually as large or larger. The real moments on plutonium, and their order, may be quite different, or they may vanish. With five 5f electrons plutonium's real moment is about 1 μB at most, and with six it is zero, so a larger spin here doesn't mean a larger real moment.", "r²SCAN puts the filled 5f levels of plutonium too high and the empty ones too low, so the real gap may be much wider than r²SCAN's, as it was by 1.5 to 2 eV in our tests of three dioxides.", "With spin–orbit coupling a gap in r²SCAN+U+rVV10 is usually too narrow, so it needn't be nearer the real one than the gap without."], "caution": "Some of these results are doubtful; see the notes after them.", "structure": {"cell": {"a": 6.988, "c": 12.836}, "sites": [["Na", "2b", 0, 0, 0], ["Pu", "2c", "1/3", "2/3", 0.25], ["V", "2d", "2/3", "1/3", 0.25], ["Br", "12i", 0.0242, 0.3613, 0.628]], "relaxed_in": "r²SCAN+U+rVV10 (U = 1 eV on V)", "starting_structure": "a calculated one from the Alexandria database"}, "values": {"magnetic_order": "ferromagnetic", "kind_of_order_is_decided_in_this_method": false, "net_moment_μB_per_formula_unit": 8.0, "magnetisation_T": 0.34, "site_moments_μB": {"Pu": 4.82, "V": 2.58}, "with_spin_orbit": {"sizes_of_spin_moments_μB": {"Pu": 4.65, "V": 2.58}, "net_spin_moment_μB_per_formula_unit": 7.86}, "without_it_on_the_same_k_points": {"sizes_of_spin_moments_μB": {"Pu": 4.82, "V": 2.58}, "net_spin_moment_μB_per_formula_unit": 8.0}, "list_of_orders_from_another_structure_or_filling": [{"order": "spins opposed in 1/3 of the Pu–V pairs at 3.99 Å and none at 6.53 Å", "energy_meV_per_magnetic_atom": -24}, {"order": "spins opposed in 1/3 of the Pu–V pairs at 3.99 Å and half at 6.53 Å", "energy_meV_per_magnetic_atom": -24}, {"order": "spins opposed in 1/3 of the Pu–V pairs at 3.99 Å and all at 6.53 Å", "energy_meV_per_magnetic_atom": -23}, {"order": "spins opposed in 2/3 of the Pu–V pairs at 3.99 Å and all at 6.53 Å", "energy_meV_per_magnetic_atom": -18.1}, {"order": "parallel spins", "energy_meV_per_magnetic_atom": 0}, {"order": "Pu opposed to V (spins opposed in all of the Pu–V pairs at 3.99 Å and all at 6.53 Å)", "energy_meV_per_magnetic_atom": 118}]}, "ground_state": {"method": "r²SCAN+U+rVV10", "program": "dft", "energy_above_hull_meV_per_atom": 33}, "notes_on_the_results": {"notes": ["By their coarse meshes of k-points, the list's energies can be several meV off.", "The magnetic order is undecided, since the lowest states are too close to rank with confidence. One of them has opposed spins and no net moment, and the values are for another.", "This is the lowest state found from 13 collinear starts. The list's distances and energies, per Pu or V atom, are from rougher runs with fewer k-points, on the structure to which parallel spins first relaxed. With the two compared states relaxed and with the full k-points, the best other state (spins opposed in none of the pairs at 3.99 Å and all at 6.53 Å) lies 0.2 meV per Pu or V atom higher. The list leaves out further states, from −18.1 up. In the list, the state at +118 is a metal.", "Parallel spins gain 34 meV per Pu or V atom by a distortion that changes the crystal's symmetry, to which an opposed order led, and the comparison allows for that. Much of that gain may come from another filling of the f orbitals, and not from the atoms' moves.", "A distortion to a lower symmetry strains the crystal by up to 0.2% and shifts atoms by up to 0.01 Å, which is averaged out in the structure that is given. Before that averaging, Pu has 6 Br (4 at 2.86 and 2 at 2.89 Å).", "The list is from before parallel spins gained 34 meV per Pu or V atom, so its differences hold much of that gain, and aren't couplings of the spins."]}}